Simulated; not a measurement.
{"formula": "HfCoIn", "space_group": "Cmcm", "property": "optical response and colour of a metal", "method": {"name": "r²SCAN", "program": "dft", "known_error": "In our tests on 21 metals, its reflectance near 633 nm missed the measured one by 4 percentage points in the median, but by 19 to 28 in copper, TiN and AuAl₂, and in an earlier test by 38 in VN."}, "notes": ["The spectrum is that of independent particles, without local fields or spin–orbit coupling. The free electrons' damping isn't calculated, but taken as 0.1 eV. The transitions between bands are smeared by 0.1 eV, and their lifetimes, which would smooth peaks and dips, are left out.", "A reflectance is a flat surface's at normal incidence, and the colour is that of its mirror reflection in daylight. They and ε are means over polarisations. The film is free-standing and has that mean ε, and the sunlight is AM1.5G. The sphere is far smaller than the wavelength, and a value for a range is a mean over photon energy. The dip is the lowest clear local minimum from 390 to 750 nm, and its place is only rough.", "These are the figures of the magnetic order that is given, and can change much with that order. The plasma energy and colour can be far off if the moments are false.", "The lowest plasmon is taken as the first energy at which ε₁ rises through zero with an ε₂ under 2, or under 5 if that zero is sharp. The strongest peak of energy loss can lie far higher. Over 8 eV ε₁ often grazes zero, so the plasmon can be many eV wide, and another zero could have counted. Its energy hasn't been tested against measurement.", "The remaining notes are on the crystal's structure and ground state.", "r²SCAN puts the magnetic metals Cr, Fe and Co too low in energy beside many of their compounds, so one that has been made can seem unstable, most of all where that element is among its competing phases.", "r²SCAN can give a metal moments that are too large, or that the real one lacks, and can choose the wrong order."], "caution": "The crystal's structure or ground state is in some doubt; see the notes after the results.", "structure": {"cell": {"a": 3.218, "b": 16.511, "c": 4.127}, "sites": [["Hf", "4c", 0, 0.0787, 0.25], ["Co", "4c", 0, 0.4512, 0.25], ["In", "4c", 0, 0.2971, 0.25]], "relaxed_in": "r²SCAN", "starting_structure": "a calculated one from the Alexandria database"}, "values": {"unscreened_plasma_energy_of_free_electrons_eV": 4.31, "least_unscreened_plasma_energy_over_polarisations_eV": 2.41, "polarisation_of_plasmon_and_onset": "along a", "lowest_plasmon_eV": 14.12, "interband_onset_eV": null, "reflectance_percent": {"450 nm": 51, "550 nm": 52, "633 nm": 53, "650 nm": 53}, "permittivity_at_633_nm": {"ε1": 2.7, "ε2": 22}, "dip_in_reflectance": {"wavelength_nm": 400, "reflectance_percent": 50}, "interband_ε2": {"0.5 eV": 52, "0.75 eV": 48, "1 eV": 32, "1.25 eV": 26, "1.5 eV": 23, "2 eV": 21, "3 eV": 17, "5 eV": 10}, "colour_CIELAB": {"L*": 77, "a*": 1, "b*": 1, "C*": 2}, "sunlight_absorbed_by_an_opaque_piece_percent": 42, "daylight_through_a_10_nm_film_percent": 23, "width_of_hyperbolic_range_eV": 0.0, "absorption_of_a_small_sphere_in_water_um2_per_um3": {"400 to 700 nm": 13, "700 to 1350 nm": 5.3}, "mean_interband_ε2_from_800_to_2500_nm": 35}, "ground_state": {"method": "r²SCAN", "program": "dft", "energy_above_hull_meV_per_atom": 69, "magnetic_order": "antiferromagnetic"}, "notes_on_the_results": {"notes": ["The free electrons' plasma energy is 4.31 eV (5.3 along a, 2.4 along b and 4.6 along c). The plasmon is given for light polarised along a, where the crystal conducts best. With the transitions between bands, the lowest plasmon lies at 14.12 eV, where that polarisation's ε₁ rises through zero and ε₂, with the free electrons' part, is 0.75.", "For light polarised along a, the ε₂ of the transitions between bands is already over 1 at 0.3 eV, the lowest energy that is looked at, so no onset is given. A clear window, in which it stays under 1 just above the plasmon, is looked for only where the plasmon lies under 5 eV.", "At 633 nm, by axis, ε is −4.1 + 23i along a, 6.8 + 24i along b and 5.5 + 18i along c. Depending on the polarisation, it reflects 59% along a, 53% along b and 48% along c, a contrast of 11 points.", "The absorption of a small sphere of it in water has no strong, clear peak between 0.5 and 5 eV, but rises to 49 μm² per μm³ by 5 eV. The sphere's plasmon needs ε₁ near −3.5 and a small ε₂.", "From 0.3 eV, the lowest energy that is looked at, to 4.01 eV, ε₁ is negative for one polarisation and positive for another. But to count as hyperbolic it has to be larger in size than ε₂ in both, and no such range is 0.05 eV wide. Within that stretch it comes nearest at 0.52 eV, where ε is −82 + 95i along a, 27 + 46i along b and −51 + 56i along c.", "The remaining notes are on the crystal's structure and ground state.", "Learned potentials relaxed some other structures of this formula and put them higher, and DFT didn't calculate them, so one may still be lower."]}, "run_times": {"this_property": ["r²SCAN single point with independent-particle optics (6 atoms, 810 k-points, 53 empty bands, k·p interpolation between the k-points, spin-polarised): 47 min on 4 vCPUs (AMD EPYC)."]}}